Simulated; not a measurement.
{"material": "PdSn₄ on β-Ga₂O₃(001)", "family": "contacts to zinc oxide and gallium oxide", "design": {"semiconductor": "beta-Ga2O3", "face": "(001)", "contact": "PdSn4"}, "name": "PdSn₄ on β-Ga₂O₃(001)", "semiconductor": "beta-Ga2O3", "semiconductor_face": "(001)", "contact": "PdSn4", "contact_structure": "relaxed from COD 1536196", "contact_space_group": "Ccce", "spin": "none, so any magnetic order is left out", "terminating_element": null, "segregated_element": null, "method": "Periodic cells of alternating semiconductor and contact, each with two interfaces and its own orientation of the contact, which takes the strain. The learned potential PET-MAD chose each cell's endings and arrangement. The DFT code then relaxed all but the semiconductor's middle in r²SCAN (PAW, 480 eV). A barrier joins r²SCAN's Fermi level to the bulk's HSE06 band edges through the electrostatic potential in that middle. It and the interface energy are means of the cell's two interfaces. The interface energy is against the bulk semiconductor and the strained contact, whose strain energy is the learned potential's, at the chemical potentials given, which are in the middle of any range that is left free, and against the pure element for any added atoms. That with no reservoir has each cell at the potentials that favour it least, of those that the two crystals allow. A relaxation has settled once its forces are under 0.12 eV/Å and the next step promises under 0.03 eV, or once they are under 0.35 eV/Å and two steps have gained under 0.03 eV.", "check_against_measurements": {"summary": "This method failed its comparison with measurements on such contacts. Against published electron barriers of 28 contacts on ZnO and β-Ga₂O₃, it was 0.57 eV off (root mean square), and 0.28 eV too low on average. The difference between two contacts was 0.75 eV off, which is worse than the 0.25 eV of predicting none, as it makes barriers vary with the metal far more than measured ones do. Compounds and interface energies are unchecked. That comparison came before the search was made to favour stoichiometric faces, and a rerun of most of its cases was still worse than predicting none. The calculated gaps of ZnO and β-Ga₂O₃ are only 2.50 and 4.19 eV, against a measured 3.35 (as quoted in Allen's thesis, University of Canterbury, 2008) and 4.88 (as quoted by Mock et al., Physical Review B 96, 245205, 2017), so hole barriers are probably too low. So these values are this method's, and aren't known to be a real contact's.", "properties": {}}, "notes": ["every interface is clean and at 0 K; the search lets the outer 3 to 4 Å of each crystal mix, which for a reactive metal can take up most or all of the contact, as that may be only 11 Å thick", "the search is short and can miss the lowest arrangement, and the barriers have no image lowering or band bending", "the k-mesh is shifted to leave out the zone's centre, so states at a band's very edge aren't sampled; a negative barrier means that the Fermi level lies in the band, and its size is rough", "in choosing the cells, any more or less O than a stoichiometric face has was priced at whichever end of the semiconductor's range of chemical potentials favours it least"], "caution": "Some of these results are doubtful; see the notes after them.", "electron_barrier_eV": 1.11, "hole_barrier_eV": 3.08, "hse06_band_gap_eV": 4.19, "interface_energy_J_per_m2": 1.09, "interface_energy_with_no_reservoir_J_per_m2": 1.22, "values_are": "means over the cells", "cells_without_a_result": 0, "barrier_standard_error_eV": 0.14, "barrier_standard_error_is": "from the 0.27 eV by which such a contact's cells usually scatter", "chemical_potentials_against_the_elements_eV": {"Ga": -2.61, "O": -1.74, "Pd": -0.63, "Sn": -0.16}, "cells": [{"contact_face": "(100)", "contact_strains_percent": [6.1, -5.5], "area_angstrom2": 74.5, "formula": "Ga64O96Pd9Sn39", "electron_barrier_eV": 1.25, "hole_barrier_eV": 2.94, "interface_energy_J_per_m2": 1.06, "rough_electron_barriers_at_the_semiconductors_upper_and_lower_faces_from_the_field_in_its_middle_eV": [1.17, 1.33], "k_mesh": [4, 2, 1], "largest_force_eV_per_angstrom": 0.1, "relaxation_settled": true, "thickest_mixed_layer_angstrom": 0.0, "contact_atoms": 48, "contact_atoms_over_3.6_angstrom_from_the_semiconductors": 32, "structure_from_the_learned_potential": {"lattice_angstrom": [[-6.077, 0.0, 0.0], [0.0, -12.256, 0.0], [-2.853, -0.409, 38.707]], "species": ["Sn", "Sn", "Sn", "Sn", "Pd", "Pd", "Sn", "Sn", "Pd", "Sn", "Sn", "Sn", "Sn", "Sn", "O", "O", "O", "O", "Ga", "Ga", "Ga", "Ga", "O", "O", "O", "O", "Ga", "Ga", "Ga", "Ga", "O", "O", "O", "O", "O", "O", "O", "O", "Ga", "Ga", "Ga", "Ga", "O", "O", "O", "O", "Ga", "Ga", "Ga", "Ga", "O", "O", "O", "O", "O", "O", "O", "O", "Ga", "Ga", "Ga", "Ga", "O", "O", "O", "O", "Ga", "Ga", "Ga", "Ga", "O", "O", "O", "O", "O", "O", "O", "O", "Ga", "Ga", "Ga", "Ga", "O", "O", "O", "O", "Ga", "Ga", "Ga", "Ga", "O", "O", "O", "O", "O", "O", "O", "O", "Ga", "Ga", "Ga", "Ga", "O", "O", "O", "O", "Ga", "Ga", "Ga", "Ga", "O", "O", "O", "O", "O", "O", "O", "O", "Ga", "Ga", "Ga", "Ga", "O", "O", "O", "O", "Ga", "Ga", "Ga", "Ga", "O", "O", "O", "O", "O", "O", "O", "O", "Ga", "Ga", "Ga", "Ga", "O", "O", "O", "O", "Ga", "Ga", "Ga", "Ga", "O", "O", "O", "O", "O", "O", "O", "O", "Ga", "Ga", "Ga", "Ga", "O", "O", "O", "O", "Ga", "Ga", "Ga", "Ga", "O", "O", "O", "O", "Sn", "Sn", "Sn", "Sn", "Sn", "Sn", "Sn", "Sn", "Pd", "Pd", "Sn", "Sn", "Sn", "Sn", "Sn", "Sn", "Sn", "Sn", "Pd", "Pd", "Sn", "Sn", "Sn", "Sn", "Sn", "Sn", "Sn", "Sn", "Pd", "Pd", "Sn", "Sn", "Sn", "Sn"], "cartesian_positions_angstrom": [[-3.673, -5.43, -15.778], [-1.244, -8.681, -15.77], [-4.325, -11.554, -15.749], [-0.511, -2.492, -15.457], [-2.573, -0.931, -14.398], [-5.425, -6.983, -14.31], [-4.271, -9.033, -12.904], [-3.46, -2.866, -12.742], [-0.146, -2.354, -12.758], [-1.293, -8.386, -12.746], [-3.189, -5.918, -12.695], [-4.696, -0.037, -12.678], [-1.461, -11.522, -12.651], [-0.232, -5.04, -12.613], [-0.072, -5.909, -10.73], [-1.495, -12.101, -10.686], [-3.117, -6.003, -10.655], [-4.497, -12.121, -10.655], [-0.017, -2.713, -10.277], [-4.505, -8.879, -10.212], [-3.068, -2.773, -10.115], [-1.448, -8.883, -10.102], [-2.974, -9.88, -9.864], [-6.019, -9.908, -9.862], [-1.528, -3.746, -9.844], [-4.612, -3.754, -9.794], [-4.624, -5.658, -9.495], [-1.56, -5.643, -9.492], [-6.044, -11.809, -9.485], [-3.0, -11.79, -9.482], [-4.584, -7.563, -8.867], [-6.074, -1.435, -8.865], [-1.52, -7.539, -8.834], [-3.025, -1.429, -8.824], [-3.049, -5.51, -8.102], [-0.013, -5.516, -8.102], [-4.54, -11.634, -8.105], [-1.505, -11.633, -8.106], [-1.51, -1.286, -7.416], [-3.052, -7.398, -7.414], [-4.55, -1.281, -7.413], [-0.008, -7.404, -7.407], [-3.043, -9.311, -7.121], [-0.01, -9.314, -7.116], [-1.517, -3.19, -7.103], [-4.548, -3.182, -7.089], [-6.07, -4.17, -6.797], [-3.034, -4.179, -6.784], [-4.564, -10.297, -6.795], [-1.527, -10.304, -6.788], [-4.565, -7.047, -6.27], [-3.03, -0.909, -6.265], [-1.529, -7.048, -6.267], [0.005, -0.916, -6.271], [-4.559, -10.771, -5.032], [-3.038, -4.658, -5.024], [-1.521, -10.777, -5.028], [0.001, -4.651, -5.032], [-4.557, -7.505, -4.484], [-3.038, -1.377, -4.484], [-1.519, -7.505, -4.484], [0.0, -1.377, -4.484], [-4.557, -2.371, -4.196], [-3.038, -8.498, -4.196], [-1.519, -2.371, -4.196], [0.0, -8.498, -4.196], [-4.557, -4.28, -3.866], [-3.038, -10.408, -3.866], [-1.519, -4.28, -3.866], [0.0, -10.408, -3.866], [-4.557, -6.171, -3.178], [-3.038, -0.043, -3.178], [-1.519, -6.171, -3.178], [0.0, -0.043, -3.178], [-4.557, -10.242, -2.462], [-3.038, -4.115, -2.462], [-1.519, -10.242, -2.462], [0.0, -4.115, -2.462], [-4.557, -12.133, -1.775], [-3.038, -6.005, -1.775], [-1.519, -12.133, -1.775], [0.0, -6.005, -1.775], [-4.557, -1.787, -1.445], [-3.038, -7.915, -1.445], [-1.519, -1.787, -1.445], [0.0, -7.915, -1.445], [-4.557, -8.908, -1.156], [-3.038, -2.78, -1.156], [-1.519, -8.908, -1.156], [0.0, -2.78, -1.156], [-4.557, -5.652, -0.616], [-3.038, -11.78, -0.616], [-1.519, -5.652, -0.616], [0.0, -11.78, -0.616], [-4.557, -9.376, 0.616], [-3.038, -3.248, 0.616], [-1.519, -9.376, 0.616], [0.0, -3.248, 0.616], [-4.557, -6.119, 1.156], [-3.038, -12.247, 1.156], [-1.519, -6.119, 1.156], [0.0, -12.247, 1.156], [-4.557, -0.985, 1.445], [-3.038, -7.113, 1.445], [-1.519, -0.985, 1.445], [0.0, -7.113, 1.445], [-4.557, -2.894, 1.775], [-3.038, -9.022, 1.775], [-1.519, -2.894, 1.775], [0.0, -9.022, 1.775], [-4.557, -4.785, 2.462], [-3.038, -10.913, 2.462], [-1.519, -4.785, 2.462], [0.0, -10.913, 2.462], [-4.557, -8.857, 3.178], [-3.038, -2.729, 3.178], [-1.519, -8.857, 3.178], [0.0, -2.729, 3.178], [-4.557, -10.747, 3.866], [-3.038, -4.619, 3.866], [-1.519, -10.747, 3.866], [0.0, -4.619, 3.866], [-4.557, -0.401, 4.196], [-3.038, -6.529, 4.196], [-1.519, -0.401, 4.196], [0.0, -6.529, 4.196], [-4.557, -7.522, 4.484], [-3.038, -1.394, 4.484], [-1.519, -7.522, 4.484], [0.0, -1.394, 4.484], [-4.557, -4.247, 5.029], [-3.038, -10.375, 5.029], [-1.519, -4.253, 5.037], [0.001, -10.381, 5.038], [-4.56, -7.983, 6.268], [-3.035, -1.855, 6.268], [-1.521, -7.98, 6.272], [0.002, -1.852, 6.272], [-3.036, -10.849, 6.787], [-4.556, -4.721, 6.787], [-6.072, -10.855, 6.801], [-1.52, -4.727, 6.801], [-1.519, -11.839, 7.118], [0.002, -5.711, 7.118], [-3.041, -5.711, 7.125], [-4.552, -11.839, 7.126], [-0.002, -7.619, 7.41], [-1.517, -1.492, 7.41], [-3.039, -7.625, 7.411], [-4.557, -1.497, 7.412], [-1.517, -3.389, 8.117], [-0.002, -9.516, 8.118], [-3.044, -9.521, 8.106], [-4.551, -3.394, 8.107], [-6.086, -1.334, 8.854], [-1.511, -7.462, 8.855], [-4.552, -7.468, 8.824], [-3.045, -1.34, 8.825], [-6.083, -3.224, 9.498], [-1.512, -9.352, 9.498], [-4.568, -9.361, 9.503], [-3.029, -3.232, 9.503], [-6.057, -5.128, 9.876], [-1.538, -11.256, 9.876], [-2.977, -5.138, 9.899], [-4.617, -11.266, 9.9], [-0.052, -0.057, 10.232], [-1.466, -6.185, 10.232], [-4.524, -6.121, 10.097], [-3.07, 0.007, 10.099], [-4.559, -2.921, 10.662], [-3.036, -9.047, 10.66], [0.007, -9.004, 10.706], [-1.525, -2.878, 10.706], [0.047, -9.514, 12.711], [-1.568, -3.391, 12.709], [-2.988, -9.506, 12.663], [-4.607, -3.382, 12.666], [-0.112, -0.304, 12.943], [-1.398, -6.436, 12.945], [-4.284, -6.531, 12.712], [-3.302, -12.656, 12.716], [-5.715, -7.526, 14.683], [-1.868, -1.409, 14.677], [-3.609, -5.946, 15.808], [-3.991, 0.161, 15.814], [-0.121, -3.039, 15.894], [-1.351, -9.166, 15.926], [-0.505, -5.877, 16.689], [-3.272, -2.928, 16.566], [-4.293, -9.065, 16.551], [-1.011, 0.23, 16.7], [-2.369, -7.464, 17.924], [-5.238, -1.394, 17.951], [-4.353, -5.847, 18.998], [-1.218, -2.993, 18.964], [-0.372, -9.131, 18.994], [-3.271, 0.215, 19.002], [-0.255, 0.232, 19.918], [-3.414, -9.138, 19.827], [-4.274, -3.011, 20.019], [-1.315, -5.858, 19.926], [-2.269, -1.418, 21.018], [-5.36, -7.493, 20.982], [-4.123, 0.182, 22.336], [-1.124, -9.039, 22.36], [-0.338, -2.934, 22.298], [-3.514, -5.852, 22.383]]}, "structure_relaxed_in_r2scan": {"lattice_angstrom": [[-6.077, 0.0, 0.0], [0.0, -12.256, 0.0], [-2.729, -0.401, 38.584]], "species": ["Sn", "Sn", "Sn", "Sn", "Pd", "Pd", "Sn", "Sn", "Pd", "Sn", "Sn", "Sn", "Sn", "Sn", "O", "O", "O", "O", "Ga", "Ga", "Ga", "Ga", "O", "O", "O", "O", "Ga", "Ga", "Ga", "Ga", "O", "O", "O", "O", "O", "O", "O", "O", "Ga", "Ga", "Ga", "Ga", "O", "O", "O", "O", "Ga", "Ga", "Ga", "Ga", "O", "O", "O", "O", "O", "O", "O", "O", "Ga", "Ga", "Ga", "Ga", "O", "O", "O", "O", "Ga", "Ga", "Ga", "Ga", "O", "O", "O", "O", "O", "O", "O", "O", "Ga", "Ga", "Ga", "Ga", "O", "O", "O", "O", "Ga", "Ga", "Ga", "Ga", "O", "O", "O", "O", "O", "O", "O", "O", "Ga", "Ga", "Ga", "Ga", "O", "O", "O", "O", "Ga", "Ga", "Ga", "Ga", "O", "O", "O", "O", "O", "O", "O", "O", "Ga", "Ga", "Ga", "Ga", "O", "O", "O", "O", "Ga", "Ga", "Ga", "Ga", "O", "O", "O", "O", "O", "O", "O", "O", "Ga", "Ga", "Ga", "Ga", "O", "O", "O", "O", "Ga", "Ga", "Ga", "Ga", "O", "O", "O", "O", "O", "O", "O", "O", "Ga", "Ga", "Ga", "Ga", "O", "O", "O", "O", "Ga", "Ga", "Ga", "Ga", "O", "O", "O", "O", "Sn", "Sn", "Sn", "Sn", "Sn", "Sn", "Sn", "Sn", "Pd", "Pd", "Sn", "Sn", "Sn", "Sn", "Sn", "Sn", "Sn", "Sn", "Pd", "Pd", "Sn", "Sn", "Sn", "Sn", "Sn", "Sn", "Sn", "Sn", "Pd", "Pd", "Sn", "Sn", "Sn", "Sn"], "cartesian_positions_angstrom": [[-3.884, -5.505, -15.782], [-1.412, -8.712, -15.741], [-4.356, -11.603, -15.841], [-0.633, -2.527, -15.437], [-2.608, -0.915, -14.366], [-5.66, -7.099, -14.378], [-4.302, -8.949, -12.906], [-3.554, -2.848, -12.742], [-0.18, -2.315, -12.734], [-1.362, -8.475, -12.734], [-3.211, -5.918, -12.693], [-4.651, 0.034, -12.69], [-1.375, -11.525, -12.676], [-0.257, -5.063, -12.624], [-0.053, -5.892, -10.71], [-1.464, -12.083, -10.689], [-3.099, -5.986, -10.636], [-4.467, -12.103, -10.651], [-0.006, -2.725, -10.249], [-4.497, -8.866, -10.22], [-3.06, -2.759, -10.134], [-1.431, -8.868, -10.112], [-2.962, -9.861, -9.821], [-6.004, -9.896, -9.808], [-1.523, -3.737, -9.825], [-4.596, -3.749, -9.77], [-4.61, -5.651, -9.488], [-1.548, -5.637, -9.487], [-6.018, -11.794, -9.492], [-2.974, -11.769, -9.49], [-4.572, -7.555, -8.838], [-6.056, -1.423, -8.852], [-1.506, -7.533, -8.811], [-3.006, -1.422, -8.816], [-3.039, -5.498, -8.086], [-0.007, -5.502, -8.086], [-4.526, -11.629, -8.092], [-1.493, -11.628, -8.095], [-1.501, -1.27, -7.425], [-3.044, -7.388, -7.421], [-4.538, -1.265, -7.424], [-0.001, -7.391, -7.413], [-3.037, -9.296, -7.083], [-0.004, -9.298, -7.076], [-1.508, -3.171, -7.078], [-4.542, -3.164, -7.063], [-6.063, -4.156, -6.798], [-3.026, -4.162, -6.789], [-4.558, -10.287, -6.799], [-1.521, -10.292, -6.792], [-4.558, -7.041, -6.257], [-3.022, -0.91, -6.256], [-1.523, -7.042, -6.254], [0.014, -0.916, -6.262], [-4.557, -10.758, -5.023], [-3.036, -4.636, -5.017], [-1.52, -10.763, -5.02], [0.002, -4.633, -5.022], [-4.557, -7.505, -4.484], [-3.038, -1.377, -4.484], [-1.519, -7.505, -4.484], [0.0, -1.377, -4.484], [-4.557, -2.371, -4.196], [-3.038, -8.498, -4.196], [-1.519, -2.371, -4.196], [0.0, -8.498, -4.196], [-4.557, -4.28, -3.866], [-3.038, -10.408, -3.866], [-1.519, -4.28, -3.866], [0.0, -10.408, -3.866], [-4.557, -6.171, -3.178], [-3.038, -0.043, -3.178], [-1.519, -6.171, -3.178], [0.0, -0.043, -3.178], [-4.557, -10.242, -2.462], [-3.038, -4.115, -2.462], [-1.519, -10.242, -2.462], [0.0, -4.115, -2.462], [-4.557, -12.133, -1.775], [-3.038, -6.005, -1.775], [-1.519, -12.133, -1.775], [0.0, -6.005, -1.775], [-4.557, -1.787, -1.445], [-3.038, -7.915, -1.445], [-1.519, -1.787, -1.445], [0.0, -7.915, -1.445], [-4.557, -8.908, -1.156], [-3.038, -2.78, -1.156], [-1.519, -8.908, -1.156], [0.0, -2.78, -1.156], [-4.557, -5.652, -0.616], [-3.038, -11.78, -0.616], [-1.519, -5.652, -0.616], [0.0, -11.78, -0.616], [-4.557, -9.376, 0.616], [-3.038, -3.248, 0.616], [-1.519, -9.376, 0.616], [0.0, -3.248, 0.616], [-4.557, -6.119, 1.156], [-3.038, -12.247, 1.156], [-1.519, -6.119, 1.156], [0.0, -12.247, 1.156], [-4.557, -0.985, 1.445], [-3.038, -7.113, 1.445], [-1.519, -0.985, 1.445], [0.0, -7.113, 1.445], [-4.557, -2.894, 1.775], [-3.038, -9.022, 1.775], [-1.519, -2.894, 1.775], [0.0, -9.022, 1.775], [-4.557, -4.785, 2.462], [-3.038, -10.913, 2.462], [-1.519, -4.785, 2.462], [0.0, -10.913, 2.462], [-4.557, -8.857, 3.178], [-3.038, -2.729, 3.178], [-1.519, -8.857, 3.178], [0.0, -2.729, 3.178], [-4.557, -10.747, 3.866], [-3.038, -4.619, 3.866], [-1.519, -10.747, 3.866], [0.0, -4.619, 3.866], [-4.557, -0.401, 4.196], [-3.038, -6.529, 4.196], [-1.519, -0.401, 4.196], [0.0, -6.529, 4.196], [-4.557, -7.522, 4.484], [-3.038, -1.394, 4.484], [-1.519, -7.522, 4.484], [0.0, -1.394, 4.484], [-4.559, -4.265, 5.025], [-3.037, -10.392, 5.024], [-1.521, -4.266, 5.026], [0.002, -10.393, 5.026], [-4.566, -7.98, 6.26], [-3.028, -1.854, 6.259], [-1.531, -7.981, 6.261], [0.013, -1.854, 6.26], [-3.027, -10.853, 6.802], [-4.567, -4.726, 6.802], [-6.065, -10.854, 6.806], [-1.529, -4.727, 6.806], [-1.508, -11.848, 7.083], [-0.01, -5.72, 7.085], [-3.049, -5.72, 7.092], [-4.545, -11.848, 7.089], [-0.012, -7.628, 7.421], [-1.506, -1.5, 7.419], [-3.051, -7.627, 7.423], [-4.543, -1.499, 7.421], [-1.503, -3.386, 8.104], [-0.014, -9.513, 8.105], [-3.06, -9.516, 8.107], [-4.533, -3.389, 8.106], [-6.071, -1.341, 8.829], [-1.521, -7.469, 8.832], [-4.57, -7.461, 8.831], [-3.023, -1.333, 8.826], [-6.011, -3.22, 9.514], [-1.583, -9.348, 9.515], [-4.618, -9.362, 9.511], [-2.976, -3.235, 9.509], [-5.997, -5.118, 9.819], [-1.594, -11.247, 9.815], [-2.935, -5.145, 9.838], [-4.656, -11.272, 9.83], [-0.1, -0.037, 10.188], [-1.413, -6.167, 10.194], [-4.479, -6.136, 10.159], [-3.114, -0.009, 10.153], [-4.466, -2.887, 10.689], [-3.129, -9.016, 10.692], [-0.066, -9.045, 10.704], [-1.452, -2.911, 10.699], [-0.212, -9.619, 12.687], [-1.311, -3.478, 12.684], [-3.2, -9.118, 12.781], [-4.395, -2.978, 12.778], [-0.267, -0.364, 12.859], [-1.255, -6.483, 12.863], [-4.152, -5.988, 12.791], [-3.442, -12.108, 12.777], [-5.45, -7.669, 14.459], [-2.164, -1.537, 14.459], [-3.51, -5.983, 15.791], [-4.101, 0.134, 15.79], [-0.365, -3.112, 15.87], [-1.147, -9.247, 15.887], [-0.447, -6.02, 16.518], [-3.461, -3.033, 16.452], [-4.139, -9.162, 16.434], [-1.074, 0.095, 16.499], [-2.304, -7.579, 17.872], [-5.313, -1.48, 17.894], [-4.292, -5.895, 18.928], [-1.324, -3.083, 18.836], [-0.249, -9.21, 18.858], [-3.346, 0.193, 18.924], [-0.306, 0.221, 19.764], [-3.312, -9.216, 19.823], [-4.363, -3.073, 19.994], [-1.284, -5.899, 19.806], [-2.299, -1.472, 20.881], [-5.356, -7.557, 20.863], [-4.064, 0.198, 22.256], [-1.14, -9.116, 22.24], [-0.39, -2.976, 22.283], [-3.579, -5.861, 22.316]]}}, {"contact_face": "(021)", "contact_strains_percent": [6.1, -6.2], "area_angstrom2": 55.9, "formula": "Ga48O72Pd7Sn28", "electron_barrier_eV": 1.25, "hole_barrier_eV": 2.93, "interface_energy_J_per_m2": 1.15, "rough_electron_barriers_at_the_semiconductors_upper_and_lower_faces_from_the_field_in_its_middle_eV": [1.4, 1.1], "k_mesh": [4, 4, 1], "largest_force_eV_per_angstrom": 0.104, "relaxation_settled": true, "thickest_mixed_layer_angstrom": 0.0, "contact_atoms": 35, "contact_atoms_over_3.6_angstrom_from_the_semiconductors": 25, "structure_from_the_learned_potential": {"lattice_angstrom": [[-1.519, 6.128, 0.0], [-9.115, 0.0, 0.0], [-0.37, 0.746, 38.508]], "species": ["Sn", "Sn", "Sn", "Sn", "Pd", "Sn", "Sn", "Pd", "Sn", "Sn", "Sn", "O", "O", "O", "Ga", "Ga", "Ga", "O", "O", "O", "Ga", "Ga", "Ga", "O", "O", "O", "O", "O", "O", "Ga", "Ga", "Ga", "O", "O", "O", "Ga", "Ga", "Ga", "O", "O", "O", "O", "O", "O", "Ga", "Ga", "Ga", "O", "O", "O", "Ga", "Ga", "Ga", "O", "O", "O", "O", "O", "O", "Ga", "Ga", "Ga", "O", "O", "O", "Ga", "Ga", "Ga", "O", "O", "O", "O", "O", "O", "Ga", "Ga", "Ga", "O", "O", "O", "Ga", "Ga", "Ga", "O", "O", "O", "O", "O", "O", "Ga", "Ga", "Ga", "O", "O", "O", "Ga", "Ga", "Ga", "O", "O", "O", "O", "O", "O", "Ga", "Ga", "Ga", "O", "O", "O", "Ga", "Ga", "Ga", "O", "O", "O", "O", "O", "O", "Ga", "Ga", "Ga", "O", "O", "O", "Ga", "Ga", "Ga", "O", "O", "O", "Sn", "Sn", "Sn", "Pd", "Sn", "Sn", "Pd", "Sn", "Sn", "Sn", "Sn", "Pd", "Sn", "Sn", "Sn", "Sn", "Pd", "Sn", "Sn", "Sn", "Sn", "Pd", "Sn", "Sn"], "cartesian_positions_angstrom": [[-1.518, 2.319, -15.475], [-6.75, 4.387, -15.508], [-1.883, 5.352, -15.198], [-4.751, 1.922, -14.888], [-4.483, 5.969, -14.482], [-7.823, 3.243, -12.926], [-4.052, 3.831, -12.778], [-1.37, 3.711, -12.891], [-7.795, 0.079, -12.63], [-6.386, 5.899, -12.601], [-1.525, 1.068, -12.514], [-1.553, 0.153, -10.671], [-4.562, 0.177, -10.646], [-7.609, 0.128, -10.611], [-1.496, 3.455, -10.334], [-4.533, 3.383, -10.154], [-7.585, 3.351, -10.168], [-2.994, 2.394, -9.888], [-9.132, 2.377, -9.886], [-6.053, 2.373, -9.88], [-3.037, 0.498, -9.465], [-9.137, 0.475, -9.46], [-6.081, 0.474, -9.462], [-1.532, 4.692, -8.881], [-7.586, 4.686, -8.851], [-4.562, 4.707, -8.836], [-1.519, 0.621, -8.095], [-4.556, 0.63, -8.103], [-7.592, 0.623, -8.094], [-3.038, 4.837, -7.426], [-9.12, 4.838, -7.431], [-6.075, 4.845, -7.41], [-9.111, 2.936, -7.124], [-6.078, 2.936, -7.116], [-3.044, 2.935, -7.119], [-1.519, 1.965, -6.792], [-4.56, 1.957, -6.78], [-7.596, 1.955, -6.781], [-1.519, 5.194, -6.28], [-7.598, 5.204, -6.276], [-4.556, 5.207, -6.27], [-7.596, 1.475, -5.026], [-4.559, 1.473, -5.026], [-1.519, 1.482, -5.033], [-1.519, 4.751, -4.484], [-7.596, 4.751, -4.484], [-4.557, 4.751, -4.484], [-9.115, 3.757, -4.196], [-6.076, 3.757, -4.196], [-3.038, 3.757, -4.196], [-9.115, 1.848, -3.866], [-6.076, 1.848, -3.866], [-3.038, 1.848, -3.866], [-1.519, 6.085, -3.178], [-7.596, 6.085, -3.178], [-4.557, 6.085, -3.178], [-7.596, 2.013, -2.462], [-4.557, 2.013, -2.462], [-1.519, 2.013, -2.462], [-7.596, 0.123, -1.775], [-4.557, 0.123, -1.775], [-1.519, 0.123, -1.775], [-9.115, 4.341, -1.445], [-6.076, 4.341, -1.445], [-3.038, 4.341, -1.445], [-7.596, 3.348, -1.156], [-4.557, 3.348, -1.156], [-1.519, 3.348, -1.156], [-9.115, 0.476, -0.616], [-6.076, 0.476, -0.616], [-3.038, 0.476, -0.616], [-7.596, 2.88, 0.616], [-4.557, 2.88, 0.616], [-1.519, 2.88, 0.616], [-9.115, 0.008, 1.156], [-6.076, 0.008, 1.156], [-3.038, 0.008, 1.156], [-9.115, 5.143, 1.445], [-6.076, 5.143, 1.445], [-3.038, 5.143, 1.445], [-9.115, 3.233, 1.775], [-6.076, 3.233, 1.775], [-3.038, 3.233, 1.775], [-9.115, 1.343, 2.462], [-6.076, 1.343, 2.462], [-3.038, 1.343, 2.462], [-7.596, 3.399, 3.178], [-4.557, 3.399, 3.178], [-1.519, 3.399, 3.178], [-7.596, 1.509, 3.866], [-4.557, 1.509, 3.866], [-1.519, 1.509, 3.866], [-9.115, 5.727, 4.196], [-6.076, 5.727, 4.196], [-3.038, 5.727, 4.196], [-7.596, 4.734, 4.484], [-4.557, 4.734, 4.484], [-1.519, 4.734, 4.484], [-9.115, 1.873, 5.042], [-6.079, 1.878, 5.029], [-3.034, 1.878, 5.028], [-7.612, 4.271, 6.274], [-4.547, 4.251, 6.249], [-1.512, 4.267, 6.267], [-3.033, 1.397, 6.787], [-6.083, 1.401, 6.793], [-9.11, 1.427, 6.82], [-4.558, 0.401, 7.061], [-7.602, 0.411, 7.115], [-1.512, 0.425, 7.146], [-6.081, 4.623, 7.382], [-3.024, 4.628, 7.393], [-9.123, 4.632, 7.441], [-6.087, 2.753, 8.089], [-3.012, 2.72, 8.12], [-9.132, 2.749, 8.155], [-4.532, 4.772, 8.756], [-1.558, 4.782, 8.86], [-7.609, 4.816, 8.883], [-4.561, 2.886, 9.419], [-1.542, 2.892, 9.573], [-7.618, 2.957, 9.58], [-4.538, 1.0, 9.707], [-7.612, 1.058, 9.827], [-1.504, 0.983, 10.01], [-4.551, 6.106, 10.041], [-10.602, 6.115, 10.19], [-6.075, 0.081, 10.163], [-6.026, 3.183, 10.692], [-3.126, 3.099, 10.779], [-9.156, 3.234, 10.765], [-5.448, 4.651, 12.031], [-9.525, 4.697, 12.178], [-3.689, 2.075, 12.546], [-5.898, 0.12, 12.65], [-1.567, 0.31, 14.205], [-6.714, 2.016, 14.354], [-4.553, 3.999, 14.467], [-1.76, 3.675, 14.592], [-6.981, 5.198, 15.064], [-8.402, 0.342, 16.31], [-4.408, 2.027, 16.454], [-1.655, 1.809, 16.667], [-8.557, 3.523, 17.044], [-4.464, 5.421, 16.887], [-6.37, 1.938, 18.704], [-2.371, 3.851, 18.439], [-9.302, 5.57, 18.898], [-6.577, 5.126, 19.104], [-0.946, 0.954, 19.272], [-3.744, 2.506, 20.696], [-9.053, 3.509, 20.798], [-6.316, 3.196, 21.222], [-4.51, 5.701, 21.286], [-7.563, 0.692, 21.453]]}, "structure_relaxed_in_r2scan": {"lattice_angstrom": [[-1.519, 6.128, 0.0], [-9.115, 0.0, 0.0], [-0.412, 0.534, 38.458]], "species": ["Sn", "Sn", "Sn", "Sn", "Pd", "Sn", "Sn", "Pd", "Sn", "Sn", "Sn", "O", "O", "O", "Ga", "Ga", "Ga", "O", "O", "O", "Ga", "Ga", "Ga", "O", "O", "O", "O", "O", "O", "Ga", "Ga", "Ga", "O", "O", "O", "Ga", "Ga", "Ga", "O", "O", "O", "O", "O", "O", "Ga", "Ga", "Ga", "O", "O", "O", "Ga", "Ga", "Ga", "O", "O", "O", "O", "O", "O", "Ga", "Ga", "Ga", "O", "O", "O", "Ga", "Ga", "Ga", "O", "O", "O", "O", "O", "O", "Ga", "Ga", "Ga", "O", "O", "O", "Ga", "Ga", "Ga", "O", "O", "O", "O", "O", "O", "Ga", "Ga", "Ga", "O", "O", "O", "Ga", "Ga", "Ga", "O", "O", "O", "O", "O", "O", "Ga", "Ga", "Ga", "O", "O", "O", "Ga", "Ga", "Ga", "O", "O", "O", "O", "O", "O", "Ga", "Ga", "Ga", "O", "O", "O", "Ga", "Ga", "Ga", "O", "O", "O", "Sn", "Sn", "Sn", "Pd", "Sn", "Sn", "Pd", "Sn", "Sn", "Sn", "Sn", "Pd", "Sn", "Sn", "Sn", "Sn", "Pd", "Sn", "Sn", "Sn", "Sn", "Pd", "Sn", "Sn"], "cartesian_positions_angstrom": [[-1.261, 2.271, -15.385], [-6.746, 4.458, -15.532], [-2.059, 5.151, -15.335], [-4.971, 1.856, -14.788], [-4.531, 5.995, -14.438], [-7.862, 3.12, -12.947], [-4.053, 3.783, -12.809], [-1.383, 3.722, -12.857], [-7.775, 0.011, -12.623], [-6.37, 5.724, -12.538], [-1.513, 1.049, -12.525], [-1.536, 0.195, -10.654], [-4.557, 0.211, -10.633], [-7.599, 0.175, -10.59], [-1.498, 3.454, -10.315], [-4.534, 3.397, -10.194], [-7.591, 3.345, -10.185], [-3.001, 2.41, -9.853], [-9.136, 2.395, -9.822], [-6.048, 2.394, -9.832], [-3.03, 0.513, -9.462], [-9.127, 0.494, -9.451], [-6.076, 0.495, -9.456], [-1.526, 4.71, -8.86], [-7.585, 4.694, -8.844], [-4.556, 4.716, -8.833], [-1.518, 0.631, -8.076], [-4.553, 0.638, -8.088], [-7.588, 0.632, -8.071], [-3.037, 4.85, -7.435], [-9.115, 4.851, -7.437], [-6.072, 4.854, -7.428], [-9.11, 2.955, -7.08], [-6.075, 2.952, -7.081], [-3.041, 2.952, -7.088], [-1.518, 1.977, -6.791], [-4.557, 1.97, -6.785], [-7.594, 1.971, -6.779], [-1.518, 5.197, -6.268], [-7.593, 5.204, -6.266], [-4.556, 5.205, -6.262], [-7.595, 1.49, -5.015], [-4.558, 1.49, -5.018], [-1.519, 1.496, -5.022], [-1.519, 4.751, -4.484], [-7.596, 4.751, -4.484], [-4.557, 4.751, -4.484], [-9.115, 3.757, -4.196], [-6.076, 3.757, -4.196], [-3.038, 3.757, -4.196], [-9.115, 1.848, -3.866], [-6.076, 1.848, -3.866], [-3.038, 1.848, -3.866], [-1.519, 6.085, -3.178], [-7.596, 6.085, -3.178], [-4.557, 6.085, -3.178], [-7.596, 2.013, -2.462], [-4.557, 2.013, -2.462], [-1.519, 2.013, -2.462], [-7.596, 0.123, -1.775], [-4.557, 0.123, -1.775], [-1.519, 0.123, -1.775], [-9.115, 4.341, -1.445], [-6.076, 4.341, -1.445], [-3.038, 4.341, -1.445], [-7.596, 3.348, -1.156], [-4.557, 3.348, -1.156], [-1.519, 3.348, -1.156], [-9.115, 0.476, -0.616], [-6.076, 0.476, -0.616], [-3.038, 0.476, -0.616], [-7.596, 2.88, 0.616], [-4.557, 2.88, 0.616], [-1.519, 2.88, 0.616], [-9.115, 0.008, 1.156], [-6.076, 0.008, 1.156], [-3.038, 0.008, 1.156], [-9.115, 5.143, 1.445], [-6.076, 5.143, 1.445], [-3.038, 5.143, 1.445], [-9.115, 3.233, 1.775], [-6.076, 3.233, 1.775], [-3.038, 3.233, 1.775], [-9.115, 1.343, 2.462], [-6.076, 1.343, 2.462], [-3.038, 1.343, 2.462], [-7.596, 3.399, 3.178], [-4.557, 3.399, 3.178], [-1.519, 3.399, 3.178], [-7.596, 1.509, 3.866], [-4.557, 1.509, 3.866], [-1.519, 1.509, 3.866], [-9.115, 5.727, 4.196], [-6.076, 5.727, 4.196], [-3.038, 5.727, 4.196], [-7.596, 4.734, 4.484], [-4.557, 4.734, 4.484], [-1.519, 4.734, 4.484], [-9.114, 1.855, 5.031], [-6.078, 1.859, 5.018], [-3.034, 1.858, 5.019], [-7.606, 4.263, 6.26], [-4.54, 4.24, 6.234], [-1.506, 4.257, 6.254], [-3.029, 1.378, 6.789], [-6.078, 1.38, 6.791], [-9.106, 1.407, 6.82], [-4.553, 0.382, 7.04], [-7.596, 0.392, 7.09], [-1.506, 0.404, 7.106], [-6.07, 4.603, 7.39], [-3.014, 4.61, 7.402], [-9.118, 4.613, 7.449], [-6.072, 2.73, 8.075], [-2.999, 2.703, 8.106], [-9.116, 2.73, 8.14], [-4.52, 4.76, 8.729], [-1.537, 4.771, 8.837], [-7.589, 4.797, 8.852], [-4.546, 2.863, 9.415], [-1.524, 2.874, 9.563], [-7.602, 2.929, 9.573], [-4.506, 0.976, 9.707], [-7.582, 1.037, 9.822], [-1.47, 0.962, 9.962], [-4.511, 6.069, 10.073], [-10.572, 6.088, 10.23], [-6.046, 0.055, 10.153], [-6.014, 3.182, 10.666], [-3.107, 3.099, 10.753], [-9.135, 3.216, 10.744], [-5.46, 4.649, 12.018], [-9.485, 4.65, 12.204], [-3.618, 2.137, 12.587], [-5.889, 0.126, 12.65], [-1.604, 0.253, 14.254], [-6.672, 2.001, 14.432], [-4.7, 4.021, 14.483], [-1.852, 3.627, 14.609], [-7.064, 5.238, 15.111], [-8.446, 0.412, 16.396], [-4.468, 2.036, 16.532], [-1.733, 1.811, 16.713], [-8.554, 3.49, 17.09], [-4.549, 5.395, 16.955], [-6.404, 1.913, 18.724], [-2.385, 3.889, 18.454], [-9.314, 5.557, 18.886], [-6.589, 5.061, 19.222], [-0.977, 0.957, 19.272], [-3.739, 3.307, 20.995], [-9.027, 3.461, 20.781], [-6.392, 2.985, 21.221], [-4.763, 6.409, 21.181], [-7.7, 0.531, 21.507]]}}, {"contact_face": "(021)", "contact_strains_percent": [6.1, -6.2], "area_angstrom2": 55.9, "formula": "Ga48O73Pd8Sn27", "electron_barrier_eV": 0.82, "hole_barrier_eV": 3.36, "interface_energy_J_per_m2": 0.94, "rough_electron_barriers_at_the_semiconductors_upper_and_lower_faces_from_the_field_in_its_middle_eV": [0.64, 1.0], "k_mesh": [4, 4, 1], "largest_force_eV_per_angstrom": 0.111, "relaxation_settled": true, "thickest_mixed_layer_angstrom": 0.0, "contact_atoms": 35, "contact_atoms_over_3.6_angstrom_from_the_semiconductors": 25, "structure_from_the_learned_potential": {"lattice_angstrom": [[-1.519, 6.128, 0.0], [-9.115, 0.0, 0.0], [-1.104, 0.085, 38.323]], "species": ["Sn", "Sn", "Sn", "Sn", "Pd", "Pd", "Sn", "Sn", "Sn", "Sn", "O", "O", "O", "Ga", "Ga", "Ga", "O", "O", "O", "Ga", "Ga", "Ga", "O", "O", "O", "O", "O", "O", "Ga", "Ga", "Ga", "O", "O", "O", "Ga", "Ga", "Ga", "O", "O", "O", "O", "O", "O", "Ga", "Ga", "Ga", "O", "O", "O", "Ga", "Ga", "Ga", "O", "O", "O", "O", "O", "O", "Ga", "Ga", "Ga", "O", "O", "O", "Ga", "Ga", "Ga", "O", "O", "O", "O", "O", "O", "Ga", "Ga", "Ga", "O", "O", "O", "Ga", "Ga", "Ga", "O", "O", "O", "O", "O", "O", "Ga", "Ga", "Ga", "O", "O", "O", "Ga", "Ga", "Ga", "O", "O", "O", "O", "O", "O", "Ga", "Ga", "Ga", "O", "O", "O", "Ga", "Ga", "Ga", "O", "O", "O", "O", "O", "O", "Ga", "Ga", "Ga", "O", "O", "O", "Ga", "Ga", "Ga", "O", "O", "O", "O", "Sn", "Sn", "Sn", "Pd", "Pd", "Sn", "Pd", "Sn", "Sn", "Sn", "Sn", "Sn", "Pd", "Sn", "Sn", "Sn", "Sn", "Pd", "Sn", "Sn", "Sn", "Sn", "Pd", "Sn", "Sn"], "cartesian_positions_angstrom": [[-8.36, 4.95, -15.224], [-3.248, 3.04, -15.031], [-8.232, 1.663, -14.523], [-3.321, -0.228, -14.426], [-5.506, 1.369, -14.505], [-7.913, 3.728, -12.816], [-1.486, 3.856, -12.788], [-5.274, 3.519, -12.724], [-1.132, 0.464, -12.679], [-6.035, 0.083, -12.176], [-7.476, 0.226, -10.7], [-1.486, 0.172, -10.705], [-4.654, 0.198, -10.67], [-7.606, 3.405, -10.286], [-1.524, 3.354, -10.157], [-4.579, 3.343, -10.153], [-9.105, 2.371, -9.864], [-3.051, 2.355, -9.869], [-6.117, 2.404, -9.768], [-3.054, 0.457, -9.553], [-9.072, 0.478, -9.518], [-6.082, 0.511, -9.325], [-1.504, 4.715, -8.875], [-4.553, 4.719, -8.886], [-7.603, 4.682, -8.839], [-1.519, 0.621, -8.13], [-7.616, 0.62, -8.076], [-4.542, 0.625, -8.079], [-9.113, 4.827, -7.419], [-6.084, 4.832, -7.424], [-3.036, 4.872, -7.423], [-3.033, 2.954, -7.13], [-9.126, 2.933, -7.108], [-6.07, 2.937, -7.08], [-1.528, 1.942, -6.801], [-7.602, 1.97, -6.776], [-4.541, 1.967, -6.772], [-1.518, 5.207, -6.275], [-7.598, 5.205, -6.27], [-4.559, 5.201, -6.279], [-7.597, 1.477, -5.023], [-4.553, 1.474, -5.022], [-1.523, 1.477, -5.035], [-1.519, 4.751, -4.484], [-7.596, 4.751, -4.484], [-4.557, 4.751, -4.484], [-9.115, 3.757, -4.196], [-6.076, 3.757, -4.196], [-3.038, 3.757, -4.196], [-9.115, 1.848, -3.866], [-6.076, 1.848, -3.866], [-3.038, 1.848, -3.866], [-1.519, 6.085, -3.178], [-7.596, 6.085, -3.178], [-4.557, 6.085, -3.178], [-7.596, 2.013, -2.462], [-4.557, 2.013, -2.462], [-1.519, 2.013, -2.462], [-7.596, 0.123, -1.775], [-4.557, 0.123, -1.775], [-1.519, 0.123, -1.775], [-9.115, 4.341, -1.445], [-6.076, 4.341, -1.445], [-3.038, 4.341, -1.445], [-7.596, 3.348, -1.156], [-4.557, 3.348, -1.156], [-1.519, 3.348, -1.156], [-9.115, 0.476, -0.616], [-6.076, 0.476, -0.616], [-3.038, 0.476, -0.616], [-7.596, 2.88, 0.616], [-4.557, 2.88, 0.616], [-1.519, 2.88, 0.616], [-9.115, 0.008, 1.156], [-6.076, 0.008, 1.156], [-3.038, 0.008, 1.156], [-9.115, 5.143, 1.445], [-6.076, 5.143, 1.445], [-3.038, 5.143, 1.445], [-9.115, 3.233, 1.775], [-6.076, 3.233, 1.775], [-3.038, 3.233, 1.775], [-9.115, 1.343, 2.462], [-6.076, 1.343, 2.462], [-3.038, 1.343, 2.462], [-7.596, 3.399, 3.178], [-4.557, 3.399, 3.178], [-1.519, 3.399, 3.178], [-7.596, 1.509, 3.866], [-4.557, 1.509, 3.866], [-1.519, 1.509, 3.866], [-9.115, 5.727, 4.196], [-6.076, 5.727, 4.196], [-3.038, 5.727, 4.196], [-7.596, 4.734, 4.484], [-4.557, 4.734, 4.484], [-1.519, 4.734, 4.484], [-9.122, 1.872, 5.036], [-6.072, 1.879, 5.037], [-3.035, 1.873, 5.037], [-7.595, 4.259, 6.264], [-4.559, 4.277, 6.27], [-1.518, 4.284, 6.274], [-3.042, 1.404, 6.794], [-9.116, 1.396, 6.795], [-6.069, 1.418, 6.805], [-7.589, 0.423, 7.086], [-4.557, 0.418, 7.137], [-1.525, 0.43, 7.192], [-3.043, 4.63, 7.404], [-9.1, 4.653, 7.41], [-6.088, 4.633, 7.414], [-9.124, 2.73, 8.116], [-3.028, 2.729, 8.12], [-6.06, 2.748, 8.13], [-4.559, 4.805, 8.832], [-1.506, 4.801, 8.826], [-7.614, 4.788, 8.833], [-1.52, 2.914, 9.432], [-7.6, 2.884, 9.498], [-4.596, 2.933, 9.568], [-7.559, 0.978, 9.788], [-4.55, 1.04, 9.921], [-1.468, 1.011, 10.08], [-4.554, 6.162, 10.092], [-7.584, 6.109, 10.214], [-10.534, 6.033, 10.212], [-3.016, 3.268, 10.647], [-6.148, 3.206, 10.74], [-9.135, 3.156, 10.73], [-4.637, 5.371, 11.788], [-6.604, 4.607, 12.192], [-0.54, 1.926, 12.292], [-2.926, 4.3, 12.403], [-9.914, 5.825, 12.61], [-2.204, 2.5, 14.181], [-7.21, 1.434, 14.424], [-6.659, 4.113, 14.784], [-4.49, 6.022, 14.748], [-9.379, 4.492, 14.985], [-4.445, 2.767, 15.478], [-1.19, 1.906, 16.661], [-6.911, 6.17, 16.674], [-8.073, 0.417, 17.023], [-2.746, 4.811, 17.256], [-7.028, 2.973, 17.337], [-4.862, 6.359, 18.88], [-9.044, 4.604, 18.925], [-2.137, 2.769, 19.151], [-4.901, 3.041, 19.484], [-8.896, 1.323, 19.624], [-7.471, 6.446, 21.062], [-2.375, 4.852, 20.987], [-5.074, 5.102, 21.45], [-7.262, 3.179, 21.635], [-2.344, 1.527, 21.706]]}, "structure_relaxed_in_r2scan": {"lattice_angstrom": [[-1.519, 6.128, 0.0], [-9.115, 0.0, 0.0], [-0.967, 0.211, 38.338]], "species": ["Sn", "Sn", "Sn", "Sn", "Pd", "Pd", "Sn", "Sn", "Sn", "Sn", "O", "O", "O", "Ga", "Ga", "Ga", "O", "O", "O", "Ga", "Ga", "Ga", "O", "O", "O", "O", "O", "O", "Ga", "Ga", "Ga", "O", "O", "O", "Ga", "Ga", "Ga", "O", "O", "O", "O", "O", "O", "Ga", "Ga", "Ga", "O", "O", "O", "Ga", "Ga", "Ga", "O", "O", "O", "O", "O", "O", "Ga", "Ga", "Ga", "O", "O", "O", "Ga", "Ga", "Ga", "O", "O", "O", "O", "O", "O", "Ga", "Ga", "Ga", "O", "O", "O", "Ga", "Ga", "Ga", "O", "O", "O", "O", "O", "O", "Ga", "Ga", "Ga", "O", "O", "O", "Ga", "Ga", "Ga", "O", "O", "O", "O", "O", "O", "Ga", "Ga", "Ga", "O", "O", "O", "Ga", "Ga", "Ga", "O", "O", "O", "O", "O", "O", "Ga", "Ga", "Ga", "O", "O", "O", "Ga", "Ga", "Ga", "O", "O", "O", "O", "Sn", "Sn", "Sn", "Pd", "Pd", "Sn", "Pd", "Sn", "Sn", "Sn", "Sn", "Sn", "Pd", "Sn", "Sn", "Sn", "Sn", "Pd", "Sn", "Sn", "Sn", "Sn", "Pd", "Sn", "Sn"], "cartesian_positions_angstrom": [[-8.728, 4.788, -15.056], [-3.242, 2.903, -14.944], [-8.124, 1.667, -14.7], [-3.242, -0.297, -14.376], [-5.467, 1.317, -14.381], [-7.973, 3.592, -12.726], [-1.609, 4.017, -12.769], [-5.304, 3.47, -12.712], [-1.053, 0.669, -12.706], [-6.058, -0.024, -12.158], [-7.466, 0.231, -10.671], [-1.469, 0.226, -10.729], [-4.667, 0.177, -10.656], [-7.59, 3.399, -10.22], [-1.527, 3.378, -10.175], [-4.567, 3.351, -10.183], [-9.109, 2.39, -9.841], [-3.043, 2.358, -9.854], [-6.096, 2.417, -9.709], [-3.044, 0.458, -9.584], [-9.075, 0.489, -9.516], [-6.072, 0.529, -9.312], [-1.5, 4.723, -8.855], [-4.538, 4.727, -8.884], [-7.598, 4.692, -8.799], [-1.511, 0.63, -8.128], [-7.611, 0.636, -8.06], [-4.537, 0.631, -8.065], [-9.113, 4.846, -7.414], [-6.075, 4.852, -7.422], [-3.032, 4.884, -7.438], [-3.029, 2.969, -7.111], [-9.123, 2.951, -7.081], [-6.066, 2.96, -7.046], [-1.524, 1.952, -6.81], [-7.598, 1.988, -6.773], [-4.538, 1.982, -6.777], [-1.519, 5.21, -6.263], [-7.595, 5.214, -6.254], [-4.551, 5.203, -6.27], [-7.596, 1.491, -5.014], [-4.552, 1.49, -5.017], [-1.522, 1.494, -5.031], [-1.519, 4.751, -4.484], [-7.596, 4.751, -4.484], [-4.557, 4.751, -4.484], [-9.115, 3.757, -4.196], [-6.076, 3.757, -4.196], [-3.038, 3.757, -4.196], [-9.115, 1.848, -3.866], [-6.076, 1.848, -3.866], [-3.038, 1.848, -3.866], [-1.519, 6.085, -3.178], [-7.596, 6.085, -3.178], [-4.557, 6.085, -3.178], [-7.596, 2.013, -2.462], [-4.557, 2.013, -2.462], [-1.519, 2.013, -2.462], [-7.596, 0.123, -1.775], [-4.557, 0.123, -1.775], [-1.519, 0.123, -1.775], [-9.115, 4.341, -1.445], [-6.076, 4.341, -1.445], [-3.038, 4.341, -1.445], [-7.596, 3.348, -1.156], [-4.557, 3.348, -1.156], [-1.519, 3.348, -1.156], [-9.115, 0.476, -0.616], [-6.076, 0.476, -0.616], [-3.038, 0.476, -0.616], [-7.596, 2.88, 0.616], [-4.557, 2.88, 0.616], [-1.519, 2.88, 0.616], [-9.115, 0.008, 1.156], [-6.076, 0.008, 1.156], [-3.038, 0.008, 1.156], [-9.115, 5.143, 1.445], [-6.076, 5.143, 1.445], [-3.038, 5.143, 1.445], [-9.115, 3.233, 1.775], [-6.076, 3.233, 1.775], [-3.038, 3.233, 1.775], [-9.115, 1.343, 2.462], [-6.076, 1.343, 2.462], [-3.038, 1.343, 2.462], [-7.596, 3.399, 3.178], [-4.557, 3.399, 3.178], [-1.519, 3.399, 3.178], [-7.596, 1.509, 3.866], [-4.557, 1.509, 3.866], [-1.519, 1.509, 3.866], [-9.115, 5.727, 4.196], [-6.076, 5.727, 4.196], [-3.038, 5.727, 4.196], [-7.596, 4.734, 4.484], [-4.557, 4.734, 4.484], [-1.519, 4.734, 4.484], [-9.122, 1.861, 5.028], [-6.074, 1.864, 5.028], [-3.037, 1.861, 5.029], [-7.598, 4.26, 6.255], [-4.561, 4.275, 6.26], [-1.521, 4.283, 6.265], [-3.045, 1.399, 6.796], [-9.121, 1.389, 6.795], [-6.075, 1.405, 6.804], [-7.596, 0.411, 7.066], [-4.56, 0.409, 7.109], [-1.528, 0.415, 7.148], [-3.047, 4.62, 7.413], [-9.106, 4.64, 7.417], [-6.089, 4.624, 7.418], [-9.13, 2.724, 8.108], [-3.034, 2.729, 8.11], [-6.07, 2.74, 8.113], [-4.57, 4.805, 8.815], [-1.513, 4.796, 8.82], [-7.617, 4.786, 8.81], [-1.532, 2.906, 9.453], [-7.601, 2.876, 9.48], [-4.6, 2.932, 9.569], [-7.568, 0.972, 9.777], [-4.568, 1.038, 9.895], [-1.488, 1.011, 10.0], [-4.565, 6.178, 10.079], [-7.6, 6.103, 10.217], [-10.571, 6.054, 10.207], [-3.032, 3.261, 10.647], [-6.153, 3.197, 10.719], [-9.124, 3.157, 10.717], [-4.634, 5.369, 11.759], [-6.583, 4.604, 12.179], [-0.368, 2.006, 12.378], [-2.928, 4.292, 12.414], [-9.923, 5.817, 12.587], [-2.137, 2.492, 14.18], [-7.21, 1.438, 14.442], [-6.664, 4.127, 14.78], [-4.466, 5.99, 14.806], [-9.378, 4.539, 14.998], [-4.401, 2.827, 15.402], [-1.22, 1.954, 16.715], [-6.927, 6.185, 16.674], [-8.089, 0.45, 17.04], [-2.804, 4.91, 17.274], [-6.964, 3.015, 17.315], [-5.06, 6.351, 18.998], [-9.004, 4.59, 18.95], [-2.035, 2.815, 19.149], [-4.776, 3.139, 19.361], [-8.859, 1.28, 19.636], [-7.606, 6.049, 21.351], [-2.415, 4.805, 21.041], [-5.079, 5.044, 21.503], [-7.001, 2.912, 21.49], [-2.221, 1.536, 21.666]]}}, {"contact_face": "(111)", "contact_strains_percent": [5.7, -6.9], "area_angstrom2": 55.9, "formula": "Ga48O72Pd7Sn22", "electron_barrier_eV": 1.11, "hole_barrier_eV": 3.07, "interface_energy_J_per_m2": 1.2, "rough_electron_barriers_at_the_semiconductors_upper_and_lower_faces_from_the_field_in_its_middle_eV": [1.3, 0.93], "k_mesh": [4, 4, 1], "largest_force_eV_per_angstrom": 0.062, "relaxation_settled": true, "thickest_mixed_layer_angstrom": 0.0, "contact_atoms": 29, "contact_atoms_over_3.6_angstrom_from_the_semiconductors": 18, "structure_from_the_learned_potential": {"lattice_angstrom": [[-1.519, 6.128, 0.0], [-9.115, 0.0, 0.0], [-6.324, 1.024, 35.582]], "species": ["Sn", "Sn", "Pd", "Pd", "Sn", "Sn", "Sn", "Sn", "Sn", "O", "O", "O", "Ga", "Ga", "Ga", "O", "O", "O", "Ga", "Ga", "Ga", "O", "O", "O", "O", "O", "O", "Ga", "Ga", "Ga", "O", "O", "O", "Ga", "Ga", "Ga", "O", "O", "O", "O", "O", "O", "Ga", "Ga", "Ga", "O", "O", "O", "Ga", "Ga", "Ga", "O", "O", "O", "O", "O", "O", "Ga", "Ga", "Ga", "O", "O", "O", "Ga", "Ga", "Ga", "O", "O", "O", "O", "O", "O", "Ga", "Ga", "Ga", "O", "O", "O", "Ga", "Ga", "Ga", "O", "O", "O", "O", "O", "O", "Ga", "Ga", "Ga", "O", "O", "O", "Ga", "Ga", "Ga", "O", "O", "O", "O", "O", "O", "Ga", "Ga", "Ga", "O", "O", "O", "Ga", "Ga", "Ga", "O", "O", "O", "O", "O", "O", "Ga", "Ga", "Ga", "O", "O", "O", "Ga", "Ga", "Ga", "O", "O", "O", "Sn", "Sn", "Sn", "Pd", "Sn", "Pd", "Sn", "Sn", "Pd", "Sn", "Sn", "Sn", "Sn", "Pd", "Pd", "Sn", "Sn", "Sn", "Sn", "Sn"], "cartesian_positions_angstrom": [[-2.993, 2.997, -15.469], [-5.732, 4.382, -14.697], [-2.538, 0.452, -14.218], [-1.253, 4.806, -13.935], [-7.891, 3.985, -12.787], [-1.397, 2.393, -12.716], [-7.679, 0.775, -12.693], [-4.658, 0.97, -12.637], [-3.379, 4.913, -12.193], [-4.548, 0.14, -10.731], [-7.598, 0.187, -10.705], [-1.524, 0.175, -10.681], [-4.524, 3.424, -10.211], [-7.604, 3.42, -10.177], [-1.525, 3.264, -10.103], [-6.055, 2.405, -10.027], [-9.071, 2.354, -9.788], [-3.084, 2.336, -9.766], [-6.074, 0.486, -9.524], [-9.105, 0.436, -9.506], [-3.05, 0.447, -9.478], [-1.518, 4.671, -8.871], [-7.591, 4.718, -8.848], [-4.57, 4.703, -8.83], [-7.585, 0.618, -8.123], [-4.58, 0.624, -8.122], [-1.508, 0.613, -8.102], [-9.11, 4.853, -7.412], [-6.082, 4.853, -7.412], [-3.044, 4.851, -7.4], [-6.084, 2.933, -7.161], [-9.114, 2.946, -7.101], [-3.033, 2.946, -7.091], [-7.598, 1.948, -6.799], [-4.56, 1.96, -6.802], [-1.516, 1.949, -6.787], [-1.517, 5.217, -6.274], [-7.595, 5.21, -6.268], [-4.566, 5.217, -6.265], [-7.595, 1.481, -5.035], [-4.56, 1.485, -5.038], [-1.518, 1.47, -5.028], [-1.519, 4.751, -4.484], [-7.596, 4.751, -4.484], [-4.557, 4.751, -4.484], [-9.115, 3.757, -4.196], [-6.076, 3.757, -4.196], [-3.038, 3.757, -4.196], [-9.115, 1.848, -3.866], [-6.076, 1.848, -3.866], [-3.038, 1.848, -3.866], [-1.519, 6.085, -3.178], [-7.596, 6.085, -3.178], [-4.557, 6.085, -3.178], [-7.596, 2.013, -2.462], [-4.557, 2.013, -2.462], [-1.519, 2.013, -2.462], [-7.596, 0.123, -1.775], [-4.557, 0.123, -1.775], [-1.519, 0.123, -1.775], [-9.115, 4.341, -1.445], [-6.076, 4.341, -1.445], [-3.038, 4.341, -1.445], [-7.596, 3.348, -1.156], [-4.557, 3.348, -1.156], [-1.519, 3.348, -1.156], [-9.115, 0.476, -0.616], [-6.076, 0.476, -0.616], [-3.038, 0.476, -0.616], [-7.596, 2.88, 0.616], [-4.557, 2.88, 0.616], [-1.519, 2.88, 0.616], [-9.115, 0.008, 1.156], [-6.076, 0.008, 1.156], [-3.038, 0.008, 1.156], [-9.115, 5.143, 1.445], [-6.076, 5.143, 1.445], [-3.038, 5.143, 1.445], [-9.115, 3.233, 1.775], [-6.076, 3.233, 1.775], [-3.038, 3.233, 1.775], [-9.115, 1.343, 2.462], [-6.076, 1.343, 2.462], [-3.038, 1.343, 2.462], [-7.596, 3.399, 3.178], [-4.557, 3.399, 3.178], [-1.519, 3.399, 3.178], [-7.596, 1.509, 3.866], [-4.557, 1.509, 3.866], [-1.519, 1.509, 3.866], [-9.115, 5.727, 4.196], [-6.076, 5.727, 4.196], [-3.038, 5.727, 4.196], [-7.596, 4.734, 4.484], [-4.557, 4.734, 4.484], [-1.519, 4.734, 4.484], [-9.115, 1.875, 5.033], [-6.076, 1.879, 5.027], [-3.038, 1.9, 5.012], [-7.607, 4.3, 6.279], [-4.558, 4.27, 6.264], [-1.505, 4.297, 6.285], [-3.037, 1.411, 6.762], [-6.073, 1.394, 6.787], [-9.115, 1.405, 6.8], [-4.547, 0.418, 7.08], [-1.526, 0.427, 7.105], [-7.594, 0.439, 7.157], [-3.028, 4.646, 7.412], [-6.091, 4.639, 7.411], [-9.108, 4.665, 7.478], [-3.035, 2.73, 8.081], [-6.094, 2.73, 8.092], [-9.108, 2.738, 8.104], [-4.554, 4.785, 8.796], [-7.584, 4.793, 8.873], [-1.528, 4.811, 8.903], [-4.565, 2.865, 9.434], [-1.511, 2.902, 9.458], [-7.596, 2.83, 9.475], [-4.595, 0.974, 9.812], [-1.464, 0.998, 9.845], [-7.611, 0.938, 10.029], [-4.545, 6.178, 10.006], [-7.584, 6.049, 10.323], [-1.547, 6.06, 10.395], [-3.055, 3.188, 10.604], [-6.056, 3.19, 10.623], [-9.11, 3.209, 10.618], [-5.923, 3.24, 12.631], [-9.029, 3.728, 12.549], [-2.99, 3.065, 12.625], [-7.257, 5.662, 12.816], [-3.023, -0.088, 12.641], [-1.819, 5.471, 13.006], [-10.75, 0.955, 14.971], [-7.731, 1.282, 13.851], [-2.725, 2.451, 16.904], [-4.195, 4.653, 16.753], [-6.754, 5.245, 15.417], [-5.263, 1.482, 17.066], [-10.467, 4.546, 15.713], [-2.634, 0.274, 18.743], [-6.983, -0.97, 17.687], [-8.028, 2.748, 16.552], [-9.174, 0.584, 18.124], [-4.764, -1.256, 19.402], [-3.486, 2.676, 19.52], [-6.636, 1.55, 19.747]]}, "structure_relaxed_in_r2scan": {"lattice_angstrom": [[-1.519, 6.128, 0.0], [-9.115, 0.0, 0.0], [-6.329, 1.138, 35.734]], "species": ["Sn", "Sn", "Pd", "Pd", "Sn", "Sn", "Sn", "Sn", "Sn", "O", "O", "O", "Ga", "Ga", "Ga", "O", "O", "O", "Ga", "Ga", "Ga", "O", "O", "O", "O", "O", "O", "Ga", "Ga", "Ga", "O", "O", "O", "Ga", "Ga", "Ga", "O", "O", "O", "O", "O", "O", "Ga", "Ga", "Ga", "O", "O", "O", "Ga", "Ga", "Ga", "O", "O", "O", "O", "O", "O", "Ga", "Ga", "Ga", "O", "O", "O", "Ga", "Ga", "Ga", "O", "O", "O", "O", "O", "O", "Ga", "Ga", "Ga", "O", "O", "O", "Ga", "Ga", "Ga", "O", "O", "O", "O", "O", "O", "Ga", "Ga", "Ga", "O", "O", "O", "Ga", "Ga", "Ga", "O", "O", "O", "O", "O", "O", "Ga", "Ga", "Ga", "O", "O", "O", "Ga", "Ga", "Ga", "O", "O", "O", "O", "O", "O", "Ga", "Ga", "Ga", "O", "O", "O", "Ga", "Ga", "Ga", "O", "O", "O", "Sn", "Sn", "Sn", "Pd", "Sn", "Pd", "Sn", "Sn", "Pd", "Sn", "Sn", "Sn", "Sn", "Pd", "Pd", "Sn", "Sn", "Sn", "Sn", "Sn"], "cartesian_positions_angstrom": [[-3.012, 3.2, -15.467], [-5.733, 4.496, -14.729], [-2.793, 0.736, -14.155], [-1.198, 4.733, -14.002], [-7.862, 4.005, -12.832], [-1.304, 2.404, -12.692], [-7.744, 0.708, -12.702], [-4.8, 1.112, -12.52], [-3.39, 5.047, -12.293], [-4.561, 0.155, -10.693], [-7.611, 0.19, -10.684], [-1.523, 0.182, -10.664], [-4.502, 3.441, -10.238], [-7.594, 3.422, -10.221], [-1.5, 3.265, -10.105], [-6.035, 2.412, -9.996], [-9.05, 2.357, -9.727], [-3.072, 2.348, -9.76], [-6.081, 0.486, -9.498], [-9.104, 0.446, -9.485], [-3.051, 0.461, -9.467], [-1.51, 4.673, -8.847], [-7.589, 4.707, -8.84], [-4.561, 4.704, -8.829], [-7.574, 0.615, -8.1], [-4.572, 0.626, -8.1], [-1.509, 0.617, -8.086], [-9.103, 4.848, -7.42], [-6.082, 4.852, -7.427], [-3.037, 4.854, -7.411], [-6.08, 2.939, -7.138], [-9.116, 2.952, -7.06], [-3.031, 2.952, -7.074], [-7.596, 1.958, -6.799], [-4.557, 1.968, -6.8], [-1.516, 1.955, -6.783], [-1.513, 5.21, -6.266], [-7.59, 5.201, -6.262], [-4.563, 5.202, -6.264], [-7.593, 1.492, -5.028], [-4.559, 1.498, -5.03], [-1.52, 1.481, -5.018], [-1.519, 4.751, -4.484], [-7.596, 4.751, -4.484], [-4.557, 4.751, -4.484], [-9.115, 3.757, -4.196], [-6.076, 3.757, -4.196], [-3.038, 3.757, -4.196], [-9.115, 1.848, -3.866], [-6.076, 1.848, -3.866], [-3.038, 1.848, -3.866], [-1.519, 6.085, -3.178], [-7.596, 6.085, -3.178], [-4.557, 6.085, -3.178], [-7.596, 2.013, -2.462], [-4.557, 2.013, -2.462], [-1.519, 2.013, -2.462], [-7.596, 0.123, -1.775], [-4.557, 0.123, -1.775], [-1.519, 0.123, -1.775], [-9.115, 4.341, -1.445], [-6.076, 4.341, -1.445], [-3.038, 4.341, -1.445], [-7.596, 3.348, -1.156], [-4.557, 3.348, -1.156], [-1.519, 3.348, -1.156], [-9.115, 0.476, -0.616], [-6.076, 0.476, -0.616], [-3.038, 0.476, -0.616], [-7.596, 2.88, 0.616], [-4.557, 2.88, 0.616], [-1.519, 2.88, 0.616], [-9.115, 0.008, 1.156], [-6.076, 0.008, 1.156], [-3.038, 0.008, 1.156], [-9.115, 5.143, 1.445], [-6.076, 5.143, 1.445], [-3.038, 5.143, 1.445], [-9.115, 3.233, 1.775], [-6.076, 3.233, 1.775], [-3.038, 3.233, 1.775], [-9.115, 1.343, 2.462], [-6.076, 1.343, 2.462], [-3.038, 1.343, 2.462], [-7.596, 3.399, 3.178], [-4.557, 3.399, 3.178], [-1.519, 3.399, 3.178], [-7.596, 1.509, 3.866], [-4.557, 1.509, 3.866], [-1.519, 1.509, 3.866], [-9.115, 5.727, 4.196], [-6.076, 5.727, 4.196], [-3.038, 5.727, 4.196], [-7.596, 4.734, 4.484], [-4.557, 4.734, 4.484], [-1.519, 4.734, 4.484], [-9.115, 1.863, 5.023], [-6.079, 1.866, 5.019], [-3.037, 1.883, 5.004], [-7.611, 4.302, 6.269], [-4.561, 4.274, 6.256], [-1.506, 4.305, 6.276], [-3.04, 1.407, 6.763], [-6.078, 1.391, 6.788], [-9.12, 1.404, 6.799], [-4.552, 0.415, 7.061], [-1.529, 0.42, 7.076], [-7.6, 0.433, 7.126], [-3.029, 4.647, 7.414], [-6.096, 4.64, 7.414], [-9.112, 4.667, 7.477], [-3.038, 2.736, 8.065], [-6.094, 2.734, 8.08], [-9.11, 2.746, 8.091], [-4.561, 4.797, 8.78], [-7.592, 4.799, 8.858], [-1.533, 4.821, 8.883], [-4.571, 2.877, 9.425], [-1.516, 2.914, 9.455], [-7.601, 2.845, 9.474], [-4.601, 0.983, 9.77], [-1.473, 1.012, 9.813], [-7.614, 0.954, 9.994], [-4.549, 6.191, 9.999], [-7.591, 6.072, 10.309], [-1.552, 6.084, 10.391], [-3.069, 3.207, 10.583], [-6.061, 3.203, 10.608], [-9.116, 3.213, 10.617], [-5.95, 3.357, 12.617], [-9.056, 3.769, 12.556], [-3.046, 3.108, 12.612], [-7.294, 5.722, 12.82], [-3.088, 0.054, 12.637], [-1.87, 5.507, 13.001], [-10.924, 0.58, 15.122], [-7.751, 1.314, 13.773], [-2.394, 2.314, 17.087], [-4.339, 4.258, 16.873], [-6.907, 5.385, 15.426], [-4.967, 1.224, 17.472], [-10.514, 4.411, 15.729], [-2.806, 0.051, 18.778], [-7.11, -1.136, 17.661], [-7.641, 2.64, 16.549], [-9.342, 0.557, 17.948], [-4.908, -1.455, 19.398], [-2.607, 2.49, 19.869], [-6.93, 1.511, 19.85]]}}], "notes_on_the_results": {"notes": ["the search could add or remove atoms at the chemical potentials given, as if from a reservoir, and the interface energy includes what that gained; had the two crystals been their only source, with pure elements left over, the same cells would give 1.22 J/m², or less if those elements reacted in turn", "in cell 4 the thin contact has sheared, changed its structure or lost its order, as most atoms in its middle have left its crystal's sites, and the interface energy includes what that gained", "the valence edge is the highest level on the k-mesh, without spin–orbit coupling, so the gap and the hole barrier may be a little over this method's converged values"]}, "run_times": ["structure search with the learned potential PET-MAD, 8 runs (149 to 218 atoms): 554 to 1,064 s each on 16 vCPUs (AMD EPYC, Intel Xeon).", "r²SCAN relaxation, 4 runs (149 to 208 atoms): 362 to 823 s each on 16 vCPUs (Intel Xeon).", "r²SCAN single point (208 atoms): 1,137 s on 16 vCPUs (Intel Xeon).", "r²SCAN single point, 3 runs (149 to 156 atoms): 220 to 440 s each on 16 vCPUs (Intel Xeon)."]}